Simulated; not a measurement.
{"formula": "Sn2TeSe6", "space_group": "C2/m", "property": "Seebeck coefficient against doping and temperature", "of": {"carriers": "electrons"}, "method": {"name": "Boltzmann equation at a constant relaxation time, on r²SCAN's bands with spin–orbit coupling and without rVV10", "program": "The DFT code and BoltzTraP2 26.3.1", "known_error": "In our tests on 18 doped crystals with gaps under 1 eV in r²SCAN, it missed 76 measured coefficients by 24 μV/K in the median, and nine in ten by under 100. Our checks add no k-points between the lines that a note describes, so a value can occasionally be off by several times what they show, above all where many bands cross near an edge, as in a supercell."}, "notes": ["The undoped values hang on the gap, and the coefficient above all on the assumption that electrons and holes have the same relaxation time. At 300 K they hold only for a perfect crystal, since a real one's defects can outnumber so few carriers.", "Each mass is that of one parabolic band with as many electrons and the same conductivity or Seebeck coefficient. Those are of the electrons alone, and count the undoped crystal's own among them.", "The values without an axis are for grains of all orientations side by side. In so low a symmetry the axes are the conductivity's principal ones, which are found anew at each doping and temperature.", "While one sign of carrier conducts, the coefficient depends on how the relaxation time changes with energy, and not on its length. The second set of values has scattering in proportion to the density of states, which in doped crystals missed measurements by more, nearly always falling short, and sometimes had the wrong sign.", "The highest power factor is sought among the dopings of 10¹⁷ to 10²¹ per cm³ that give the coefficient the carriers' own sign, and leave the Fermi level within 0.5 eV of the gap.", "Doping only moves the Fermi level in the static crystal's bands, which is crude at 10²¹ per cm³. Phonon drag and polarons are left out, and whether the crystal can be so doped or so heated isn't calculated."], "caution": "Some of these results are doubtful; see the notes after them.", "structure": {"cell": {"a": 16.674, "b": 3.864, "c": 7.734, "beta": 103.06}, "sites": [["Sn", "4i", 0.3327, 0, 0.6649], ["Te", "2a", 0, 0, 0], ["Se", "4i", 0.1725, 0, 0.0898], ["Se", "4i", 0.166, 0, 0.5824], ["Se", "4i", 0.5002, 0, 0.7376]], "relaxed_in": "r²SCAN+rVV10", "starting_structure": "a calculated one from the Alexandria database"}, "values": {"net_doping_per_cm3": [1e+18, 1e+19, 1e+20, 1e+21], "seebeck_coefficient_microvolt_per_K": {"300 K": [-464, -273, -116, -31], "600 K": [-137, -319, -194, -60], "900 K": [-69, -136, -229, -87]}, "seebeck_coefficient_with_scattering_by_density_of_states_microvolt_per_K": {"300 K": [-400, -209, -67, -8], "600 K": [-186, -267, -127, -18], "900 K": [-102, -143, -162, -34]}, "seebeck_coefficient_by_axis_microvolt_per_K": {"best conducting": {"300 K": [-455, -263, -106, -22], "600 K": [-260, -334, -179, -45], "900 K": [-157, -218, -218, -70]}, "second": {"300 K": [-486, -298, -137, -42], "600 K": [1, -308, -223, -78], "900 K": [16, -66, -251, -106]}, "third": {"300 K": [-468, -278, -118, -26], "600 K": [-85, -291, -190, -56], "900 K": [-51, -86, -217, -82]}}, "conductivity_over_relaxation_time_1e18_per_ohm_m_s": {"300 K": [0.074, 0.74, 7.0, 52], "600 K": [0.37, 0.77, 6.5, 49], "900 K": [1.8, 2.0, 6.1, 45]}, "conductivity_over_relaxation_time_by_axis_1e18_per_ohm_m_s": {"best conducting": {"300 K": [0.14, 1.4, 12, 70], "600 K": [0.51, 1.3, 10, 64], "900 K": [2.3, 2.6, 9.2, 57]}, "second": {"300 K": [0.045, 0.46, 5.2, 62], "600 K": [0.37, 0.63, 5.5, 59], "900 K": [2.1, 2.2, 6.0, 56]}, "third": {"300 K": [0.039, 0.38, 3.8, 24], "600 K": [0.23, 0.43, 3.5, 23], "900 K": [1.1, 1.2, 3.3, 22]}}, "undoped_seebeck_coefficient_microvolt_per_K": {"300 K": -130, "600 K": -78, "900 K": -61}, "undoped_seebeck_coefficient_with_scattering_by_density_of_states_microvolt_per_K": {"300 K": -282, "600 K": -147, "900 K": -96}, "undoped_seebeck_coefficient_by_axis_microvolt_per_K": {"best conducting": {"300 K": -342, "600 K": -205, "900 K": -148}, "second": {"300 K": 178, "600 K": 69, "900 K": 26}, "third": {"300 K": -88, "600 K": -56, "900 K": -48}}, "undoped_conductivity_over_relaxation_time_1e18_per_ohm_m_s": {"300 K": 0.0053, "600 K": 0.35, "900 K": 1.8}, "undoped_conductivity_over_relaxation_time_by_axis_1e18_per_ohm_m_s": {"best conducting": {"300 K": 0.0078, "600 K": 0.47, "900 K": 2.2}, "second": {"300 K": 0.0049, "600 K": 0.37, "900 K": 2.1}, "third": {"300 K": 0.0033, "600 K": 0.22, "900 K": 1.1}}, "undoped_carriers_of_each_sign_per_cm3": {"300 K": 4.3e+16, "600 K": 3.1e+18, "900 K": 1.8e+19}, "fermi_level_above_the_conduction_band_bottom_eV": {"300 K": [-0.07, -0.01, 0.09, 0.32], "600 K": [-0.14, -0.08, 0.05, 0.31], "900 K": [-0.14, -0.12, 0.01, 0.29]}, "conductivity_mass_in_electron_masses": {"300 K": [0.38, 0.38, 0.41, 0.54], "600 K": [0.42, 0.42, 0.43, 0.58], "900 K": [0.47, 0.47, 0.48, 0.62]}, "seebeck_mass_in_electron_masses": {"300 K": [0.8, 0.82, 0.93, 1.0], "600 K": [0.93, 0.94, 0.98, 1.0], "900 K": [1.0, 1.0, 1.0, 1.0]}, "highest_power_factor_over_relaxation_time_1e10_W_per_m_K2_s": {"300 K": 9.3, "600 K": 27, "900 K": 44}, "doping_at_that_power_factor_per_cm3": {"300 K": 1e+20, "600 K": 3e+20, "900 K": 4e+20}, "seebeck_coefficient_at_that_power_factor_microvolt_per_K": {"300 K": -112, "600 K": -129, "900 K": -149}, "gap_of_these_bands_eV": 0.32}, "ground_state": {"method": "r²SCAN+rVV10", "program": "dft", "energy_above_hull_meV_per_atom": 8, "magnetic_order": "none"}, "notes_on_the_results": {"notes": ["The undoped crystal's own electrons and holes change the coefficient by 10 μV/K or more up to 10¹⁹ per cm³ at 600 K and up to 10²⁰ at 900 K, and the second set's often at heavier doping and lower temperature too. Those values hang on the gap, and on giving electrons and holes the same relaxation time. r²SCAN usually makes a gap too narrow. HSE06 gives these bands a gap of 0.58 eV.", "The bands have a gap of 0.32 eV, against a gap of 0.32 eV without spin–orbit coupling.", "Within 0.3 eV of their bottom, the conduction bands have minima at a point near k = (0.99, 0.47, 0) (2 valleys), at Γ (one valley, 0.06 eV higher) and at the zone-boundary point k = (1, 0, −0.5) (one valley, 0.17 eV higher). Here k is in the reciprocal axes of the conventional cell. Valleys with a barrier of under 15 meV between them count as one. Where two bands cross, the interpolation can make the crossing look like a valley.", "The sums count the calculated bands' states within 1.2 eV of the band edges, with BoltzTraP2's limit on the Fermi function's argument (fd._FD_XMAX) set to 60. For the second set, our script finds the mean squared velocity at each energy in bins of 0.005 meV, on up to eight randomly shifted k-meshes.", "BoltzTraP2 interpolated the bands from 1,237 k-points that symmetry leaves distinct, and misses further points near the edges by about 1 meV. The crystal's lattice planes lie up to 8.1 Å apart, so each k-point near a band edge was put on a line of 16 across the zone, at right angles to those planes. As a check, the sums were repeated with lines of half as many, and with a Fourier series that is smoother from one line to the next, each time with other random shifts. That changes the given tables of Seebeck coefficients and conductivities by 2% or less, with a coefficient's size taken as at least 86 μV/K and at most 500.", "The remaining notes are on the crystal's structure and ground state.", "In r²SCAN+rVV10, a gap as narrow as this crystal's is often half the real one, or less."]}, "run_times": {"this_property": ["r²SCAN single point, 2 runs (9 atoms): 8 s (36 k-points) and 15 s (160 k-points) on 4 vCPUs (AMD EPYC).", "r²SCAN single point with band energies (9 atoms, 96 k-points, bands at 170 k-points): 19 s on 16 vCPUs (AMD EPYC).", "r²SCAN single point with band energies (9 atoms, 96 k-points, bands at 53 k-points): 19 s on 4 vCPUs (AMD EPYC).", "r²SCAN+SOC single point with band energies, 3 runs (9 atoms, 96 k-points): from 19 s (bands at 50 k-points) to 76 s (bands at 260 k-points) on 16 vCPUs (AMD EPYC), summing to 2.5 min.", "r²SCAN+SOC single point with band energies, 3 runs (9 atoms, 96 k-points, bands at 241 k-points): 66 s to 2.6 min each on 16 vCPUs (Intel Xeon), summing to 5.9 min.", "BoltzTraP2, band interpolation and Boltzmann transport, 3 runs (9 atoms, 9 bands): from 13 s (975 irreducible k-points) to 14 s (1,237 irreducible k-points) on 4 vCPUs (Intel Xeon), summing to 41 s.", "BoltzTraP2, band interpolation and search for valleys (9 atoms, 9 bands, 520 irreducible k-points): 4 s on 4 vCPUs (AMD EPYC).", "Together these used 2.4 vCPU-hours."]}}